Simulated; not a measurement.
{"formula": "CuPdP2O7", "space_group": "C2/c", "property": "refractive index and optical absorption", "method": {"name": "r²SCAN by independent particles, moved to HSE06's gap, without excitons, local fields, phonons or spin–orbit coupling", "program": "dft", "known_error": "We have no test on magnets, and in our tests on 54 other crystals with direct gaps over 1.2 eV, it missed the refractive index measured below the gap by 3% on average."}, "notes": ["The onsets share the error of HSE06's gap. In our tests on nine magnetic oxides of copper, HSE06's gap was always wider than the measured one, by 1.4 eV on average.", "Coordinates of k are in the reciprocal axes of the conventional cell.", "The remaining notes are on the crystal's structure and ground state.", "r²SCAN can choose the wrong magnetic order, or give one to a crystal that really has none."], "caution": "Some of these results are doubtful; see the notes after them.", "structure": {"cell": {"a": 12.946, "b": 5.159, "c": 8.129, "beta": 99.37}, "sites": [["Cu", "4c", 0.25, 0.25, 0], ["Pd", "4a", 0, 0, 0], ["P", "8f", 0.1116, 0.3724, 0.2659], ["O", "4e", 0, 0.5142, 0.25], ["O", "8f", 0.1128, 0.265, 0.0869], ["O", "8f", 0.1155, 0.161, 0.3966], ["O", "8f", 0.1943, 0.4232, 0.8005]], "relaxed_in": "r²SCAN", "starting_structure": "a guess, made by putting other elements into another crystal's structure, and relaxing or resizing it with learned potentials"}, "values": {"refractive_index_at_long_wavelengths": 1.82, "electronic_permittivity": 3.31, "refractive_index_at_589_nm": 1.87, "refractive_index_at_589_nm_by_polarisation": {"nearly perpendicular to the ab plane": 1.83, "along b": 1.84, "at 7° from a": 1.93}, "birefringence_at_long_wavelengths": 0.091, "birefringence_at_589_nm": 0.107, "abbe_number": 21, "onset_of_direct_absorption_at_1_per_μm_eV": 3.34, "onset_above_band_gap_eV": 0.17, "onset_of_direct_absorption_at_10_per_μm_eV": 3.5, "direct_absorption_at_589_nm_per_μm": 0, "efficiency_of_an_ideal_solar_cell_0.5_μm_thick_by_direct_absorption_percent": 2.0}, "ground_state": {"method": "r²SCAN", "program": "dft", "energy_above_hull_meV_per_atom": 0, "magnetic_order": "ferromagnetic", "kind_of_order_is_decided_in_this_method": false}, "notes_on_the_results": {"notes": ["Every transition is moved up by 2.12 eV, which makes the least direct gap 3.29 eV, as in HSE06. The band gap in HSE06 is 3.16 eV, and without a phonon or the flip of a spin nothing is absorbed between the two.", "The transition across r²SCAN's least direct gap, at a point near k = (0, 0.56, 0), is weak: its Kane energy 2|p|²/m is 0.01 eV, as a mean over polarisations. No transition at that point up to 3.0 eV higher has a mean Kane energy of 1 eV.", "The polarisations' onsets lie close together: their spread, from where one reaches 1 per μm to where all do, is 0.04 eV.", "Up to 10 eV, the mean ε₂, smoothed, has 5 peaks, of which the lowest in energy and the most prominent are 0.85 at 3.6 eV, 1.5 at 4.5 eV, 2.0 at 5.7 eV and 1.8 at 6.8 eV.", "Sunlight (AM1.5G) offers 1.2 mA/cm² above the band gap of 3.16 eV, of which a film 500 nm thick on a mirror, with no reflection at its front, absorbs 0.8 by direct transitions. With only the radiative loss of a perfect absorber with that gap, a film's efficiency would be 2.0%. That is as uncertain as the absorption near the edge.", "The shift exceeds the gap that it corrects, so the strength of the absorption near the edge is uncertain. Where that absorption is strong, the index is uncertain too, even at long wavelengths. In a magnet one shift for all transitions is crude, and those within an ion's own shell, which colour many such crystals, are missing.", "The remaining notes are on the crystal's structure and ground state.", "The magnetic order is undecided, since the lowest states are too close to rank with confidence.", "The gap depends on the order: in r²SCAN and on the same k-points, another state, with opposed spins and no net moment, has a gap that is 0.17 eV wider.", "Without a U, the gap in r²SCAN of a compound with moments on an open d shell can be several times too narrow."]}, "run_times": {"this_property": ["HSE06 single point with band energies (22 atoms, 30 k-points, bands at 9 k-points, spin-polarised): 69 s on 16 vCPUs (AMD EPYC).", "r²SCAN single point with independent-particle optics, 2 runs (22 atoms, 160 k-points, spin-polarised): 49 s (1 k-point for the optics, 38 empty bands) and 8.5 min (71 empty bands) on 16 vCPUs (AMD EPYC).", "Together these used 2.8 vCPU-hours."]}}